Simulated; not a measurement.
{"formula": "La2Nd2O4Se3", "space_group": "Amm2", "property": "refractive index and optical absorption", "method": {"name": "r²SCAN by independent particles, moved to HSE06's gap, without excitons, local fields, phonons or spin–orbit coupling", "program": "our DFT code", "known_error": "We have no test with 4f electrons held in the core, and in our tests on 54 other crystals with direct gaps over 1.2 eV, it missed the refractive index measured below the gap by 3% on average."}, "notes": ["The onsets share the error of HSE06's gap. In our tests on six semiconductors with 4f electrons in the core, HSE06's gap was narrower than the measured one, mostly an edge of absorption, by 0.35 eV on average and by up to 0.6.", "Coordinates of k are in the reciprocal axes of the conventional cell.", "The remaining notes are on the crystal's structure and ground state.", "Nd is calculated as trivalent, with its 4f electrons held in the core, so their moment and levels are left out. Its PAW file is pslibrary's, regenerated with an added f projector that was set by agreement with VASP.", "The gap in r²SCAN is typically 20 to 30% too narrow, by our tests."], "values": {"refractive_index_at_long_wavelengths": 2.63, "electronic_permittivity": 6.93, "refractive_index_at_589_nm": 3.23, "refractive_index_at_589_nm_by_polarisation": {"along a": 4.5, "along b": 2.4, "along c": 2.31}, "birefringence_at_long_wavelengths": 1.011, "birefringence_at_589_nm": 2.191, "abbe_number": null, "onset_of_direct_absorption_at_1_per_μm_eV": 2.29, "onset_above_band_gap_eV": 0.13, "onset_of_direct_absorption_at_10_per_μm_eV": 2.4, "direct_absorption_at_589_nm_per_μm": 0, "efficiency_of_an_ideal_solar_cell_0.5_μm_thick_by_direct_absorption_percent": 15.6}, "structure": {"cell": {"a": 8.513, "b": 4.058, "c": 13.118}, "sites": [["La", "2a", 0, 0, 0], ["La", "2b", 0.5, 0, 0.0189], ["Nd", "4c", 0.2359, 0, 0.6844], ["O", "2a", 0, 0, 0.5879], ["O", "2b", 0.5, 0, 0.6178], ["O", "4c", 0.2439, 0, 0.0902], ["Se", "2a", 0, 0, 0.3078], ["Se", "4c", 0.3539, 0, 0.3537]], "relaxed_in": "r²SCAN", "starting_structure": "a calculated one from the Open Quantum Materials Database"}, "ground_state": {"method": "r²SCAN", "program": "our DFT code", "energy_above_hull_meV_per_atom": 1, "magnetic_order_without_4f_moments": "none"}, "notes_on_the_results": {"notes": ["Every transition is moved up by 0.48 eV, which makes the least direct gap 2.24 eV, as in HSE06. The band gap in HSE06 is 2.16 eV, and without phonons nothing is absorbed between the two.", "The transition across r²SCAN's least direct gap, at the zone-boundary point k = (0.5, 0, 0), is weak: its Kane energy 2|p|²/m is 0.03 eV, as a mean over polarisations (0.00 along a, 0.08 along b and 0.00 along c). The first transition at that point whose mean Kane energy is 1 eV or more lies 0.07 eV higher.", "Some polarisation reaches 1 per μm at 2.28 eV, and at 3.47 eV all of them do, a spread of 1.18 eV. By axis, it is first reached at 2.28 eV along a, 3.47 eV along b and 3.46 eV along c.", "Up to 9 eV, the mean ε₂, smoothed by 0.1 eV, has peaks of 15 at 2.6 eV and 7.3 at 7.6 eV.", "The mean index rises by 1.6237 from 656 to 486 nm, for an Abbe number of 1.4, which doesn't count, since the crystal absorbs at or near those wavelengths.", "Sunlight (AM1.5G) offers 11.3 mA/cm² above the band gap of 2.16 eV, of which a film 500 nm thick on a mirror, with no reflection at its front, absorbs 9.1 by direct transitions. With only the radiative loss of a perfect absorber with that gap, a film's efficiency would be 15.6%.", "Local fields, which are strong in a molecule or a molecular ion, would lower the index most along its bonds, and can halve the birefringence. The 4f electrons of Nd are held in the core, so every transition from or to them is missing, and the real crystal can absorb light below these onsets. r²SCAN misplaces the f levels of La, so the transitions from or to them are unreliable."]}, "run_times": {"this_property": ["Our DFT code, HSE06 single point with band energies (11 atoms, 48 k-points, bands at 2 k-points): 53 s on 16 vCPUs (AMD EPYC).", "Our DFT code, r²SCAN single point with independent-particle optics (11 atoms, 96 k-points, 136 bands, k·p interpolation between the k-points): 2.5 min on 4 vCPUs (Intel Xeon).", "Our DFT code, r²SCAN single point with independent-particle optics (11 atoms, 96 k-points, 1 k-point for the optics, 53 empty bands): 47 s on 4 vCPUs (Intel Xeon).", "Together these used 27 vCPU-minutes."]}}